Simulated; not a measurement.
{"formula": "YCuF5", "space_group": "C2/c", "property": "orbital make-up of the electronic states", "method": {"name": "r²SCAN+U (U = 3 eV on Cu), with Löwdin's projections of the states", "program": "our DFT code", "known_error": "In our tests on eleven compounds of Cr to Ni, VASP's U, which acts on other orbitals than our DFT code's, gave the d states 1 to 9 points more of the valence edge, in one made the lowest empty state another band's, and moved the d states' centre up by up to 0.4 eV and the anion's p down by up to 0.6 in the five where those were compared, while another choice of orbitals often changes a share by 10 to 60% of itself."}, "notes": ["Our DFT code projects the states on free atoms' orbitals, made orthogonal by Löwdin's method, and our own script averages over energy, so counts and shares are approximate.", "A shell's centre is the mean energy of the middle 80% of its filled states, over all its element's atoms, and its marks are the means around their 10% and 90% points. Its count includes its share of the bonds, so a formally empty shell has one too.", "What a shell has below the lowest energy that is counted, as in the 2s bands of N, O and F, is left out, so its count can be short.", "Energies are from the valence-band top, and states are counted down to −12 eV. A shell may have gaps between its marks, so its centre is a mean and needn't be a level. Weight in a distant band can pull a mark far out, and the centre too.", "The U lowers the filled states of the shell that it acts on and raises the empty ones, so these figures depend on its size.", "The shares of the highest filled and the lowest empty state are means over any states that are degenerate with them. Those within 0.3 eV can differ, since a flatter band nearby can outweigh that state.", "The rest of the states lies in shells that aren't named, such as most elements' outer s, or in no orbital, as between the atoms. Most metals' empty p shells aren't projected on, so their neighbours' counts and shares take in part of that weight.", "The d shell of Y is wide enough to take in part of the neighbours' states, so its weight in the filled states can be too high.", "The remaining notes are on the crystal's structure and ground state.", "In our tests on five chlorides and bromides, the gap in r²SCAN with a U was up to 1.5 eV too narrow. We have tested no fluoride, whose gap may be several eV too narrow.", "r²SCAN+U can choose the wrong magnetic order, or give one to a crystal that really has none."], "caution": "The crystal's structure or ground state is in some doubt; see the notes after the results.", "structure": {"cell": {"a": 8.737, "b": 6.935, "c": 7.274, "beta": 113.56}, "sites": [["Y", "4e", 0, 0.4416, 0.25], ["Cu", "4a", 0, 0, 0], ["F", "4e", 0, 0.1131, 0.25], ["F", "8f", 0.0147, 0.3224, 0.9639], ["F", "8f", 0.2314, 0.0358, 0.6237]], "relaxed_in": "r²SCAN+U (U = 3 eV on Cu)", "starting_structure": "a calculated one from the Alexandria database"}, "values": {"filled_shells": {"Y 4d": {"electrons_per_atom": 0.9, "centre_eV": -3.2, "lower_mark_eV": -4.7, "upper_mark_eV": -1.8}, "Cu 3d": {"electrons_per_atom": 9.1, "centre_eV": -2.58, "lower_mark_eV": -5.0, "upper_mark_eV": -0.7}, "F 2p": {"electrons_per_atom": 5.6, "centre_eV": -2.66, "lower_mark_eV": -4.5, "upper_mark_eV": -1.3}}, "shares_within_0.3_eV_of_the_valence_band_top_percent": {"Cu 3d": 60, "F 2p": 36, "Y 4d": 1, "the rest": 3}, "shares_within_0.3_eV_of_the_conduction_band_bottom_percent": {"Cu 3d": 79, "F 2p": 16, "Y 4d": 1, "the rest": 4}, "shares_of_the_highest_filled_state_percent": {"Cu 3d": 55, "F 2p": 41, "Y 4d": 1, "the rest": 2}, "shares_of_the_lowest_empty_state_percent": {"Cu 3d": 79, "F 2p": 15, "Y 4d": 1, "the rest": 5}}, "ground_state": {"method": "r²SCAN+U", "program": "our DFT code", "energy_above_hull_meV_per_atom": 57, "magnetic_order": "antiferromagnetic"}, "notes_on_the_results": {"notes": ["The remaining notes are on the crystal's structure and ground state.", "The electrons with a U may settle in several states, and this is the lowest that a search found in this cell."]}, "run_times": {"this_property": ["Our DFT code, r²SCAN+U single point with density of states (14 atoms, 100 k-points, 1,089-point k-mesh for the density of states, spin-polarised): 87 s on 16 vCPUs (AMD EPYC)."]}}